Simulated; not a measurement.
{"formula": "ErMnNi4", "space_group": "F-43m", "property": "orbital make-up of the electronic states", "method": {"name": "r²SCAN, with Löwdin's projections of the states", "program": "our DFT code", "known_error": "In our tests on 61 crystals, our DFT code and VASP agreed within 0.05 eV on a centre and 1 point on a share nine times in ten, but another choice of orbitals often changes a share by 10 to 60% of itself, and typically moves a centre by 0.1 eV, or by 0.3 for an early metal's d and 0.7 for a metal's p."}, "notes": ["Our DFT code projects the states on free atoms' orbitals, made orthogonal by Löwdin's method, and our own script averages over energy, so counts and shares are approximate.", "A shell's centre is the mean energy of the middle 80% of its filled states, over all its element's atoms, and its marks are the means around their 10% and 90% points. Its count includes its share of the bonds, so a formally empty shell has one too.", "Energies are from the Fermi level, and states are counted down to −12 eV, or −17 for Er 5d. A shell may have gaps between its marks, so its centre is a mean and needn't be a level. Weight in a distant band can pull a mark far out, and the centre too.", "Densities of states are of both spins, and are converged to about 5%, except beside narrow peaks and in dips. Those at the Fermi level are averaged over about 0.1 eV, so beside a steep edge they take in its tail.", "The rest of the states lies in shells that aren't named, such as most elements' outer s, or in no orbital, as between the atoms. Most metals' empty p shells aren't projected on, so their neighbours' counts and shares take in part of that weight.", "The d shell of Er is wide enough to take in part of the neighbours' states, so its weight in the filled states and at the Fermi level can be too high.", "The remaining notes are on the crystal's structure and ground state.", "Er is calculated as trivalent, with its 4f electrons held in the core, so their moment and levels are left out. Its PAW file is pslibrary's, regenerated with an added f projector that was set by agreement with VASP.", "r²SCAN can give a metal moments that are too large, or that the real one lacks, and can choose the wrong order."], "values": {"filled_shells": {"Er 5d": {"electrons_per_atom": 2.7, "centre_eV": -2.8, "lower_mark_eV": -5.0, "upper_mark_eV": -0.7}, "Mn 3d": {"electrons_per_atom": 5.5, "centre_eV": -3.26, "lower_mark_eV": -4.4, "upper_mark_eV": -1.4}, "Ni 3d": {"electrons_per_atom": 8.8, "centre_eV": -1.99, "lower_mark_eV": -3.6, "upper_mark_eV": -0.7}}, "states_at_the_fermi_level_per_eV_per_atom": 0.82, "mean_states_per_eV_per_atom_in_ranges_from_the_fermi_level": {"−1.5 to 0 eV": 1.63, "−0.3 to 0 eV": 0.71, "0 to 0.3 eV": 0.59, "0 to 1.5 eV": 0.63}, "shares_at_the_fermi_level_percent": {"Ni 3d": 71, "Er 5d": 8, "Mn 3d": 5, "the rest": 16}, "states_at_the_fermi_level_per_eV_per_atom_of_its_element": {"Er 5d": 0.39, "Mn 3d": 0.26, "Ni 3d": 0.87}}, "structure": {"cell": {"a": 6.842}, "sites": [["Er", "4a", 0, 0, 0], ["Mn", "4c", 0.25, 0.25, 0.25], ["Ni", "16e", 0.624, 0.624, 0.624]], "relaxed_in": "r²SCAN", "starting_structure": "a calculated one from the Materials Project"}, "ground_state": {"method": "r²SCAN", "program": "our DFT code", "energy_above_hull_meV_per_atom": 8, "magnetic_order_without_4f_moments": "ferromagnetic"}, "notes_on_the_results": {"notes": ["Within 1.5 eV of the Fermi level the density of states, per eV and atom and averaged over about 0.1 eV, is highest (2.56) at −1.25 eV. Within 1.5 eV of the Fermi level it is lowest (0.41) at +1.00 eV."]}, "run_times": {"this_property": ["Our DFT code, r²SCAN single point with density of states (6 atoms, 9×9×9 k-mesh, 17×17×17 k-mesh for the density of states, spin-polarised): 69 s on 4 vCPUs (AMD EPYC)."]}}